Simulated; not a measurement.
{"formula": "Hf4TiZn", "space_group": "P4/mmm", "property": "magnetic ground state among collinear orders", "method": {"name": "r²SCAN", "program": "dft", "known_error": "On metals with no moment on V to Ni or in an f shell in our tests, it told rightly whether a magnet has a net moment or is an antiferromagnet in 4 of 7, gave moments to 7 of 18 that have no magnetic order, and made weak magnets' moments several times too large. Its competing phases and elements may have used any of our builds. Put on one zero, their energies agreed within 0.13 meV per atom in nine of ten, but about one magnetic run in fifty ended in another state."}, "notes": ["The moments are spins alone, and a site's is that within a sphere whose radius is about 0.4 of its atom's shortest bond.", "A label such as Hf1 counts that element's sites, in the structure's order.", "The values with spin–orbit coupling rest on a further run, with no atom moved and the spins started along c. All the others leave it out.", "r²SCAN can give a metal moments that are too large, or that the real one lacks, and can choose the wrong order."], "caution": "Some of these results are doubtful; see the notes after them.", "structure": {"cell": {"a": 3.211, "c": 11.82}, "sites": [["Hf", "2g", 0, 0, 0.3491], ["Hf", "2h", 0.5, 0.5, 0.1712], ["Ti", "1a", 0, 0, 0], ["Zn", "1d", 0.5, 0.5, 0.5]], "relaxed_in": "r²SCAN", "starting_structure": "a calculated one from the Alexandria database"}, "values": {"magnetic_order": "antiferromagnetic", "kind_of_order_is_decided_in_this_method": true, "net_moment_μB_per_formula_unit": 0.0, "site_moments_μB": {"Hf1": [0.05, -0.05], "Ti": [1.24, -1.24]}, "with_spin_orbit": {"sizes_of_spin_moments_μB": {"Ti": 1.22}}, "without_it_on_the_same_k_points": {"sizes_of_spin_moments_μB": {"Ti": 1.23}}, "list_of_orders": [{"order": "the ground state's order (spins opposed in all of the Ti–Ti pairs at 3.21 Å and none at 11.82 Å)", "energy_meV_per_magnetic_atom": -112}, {"order": "spins opposed in all of the Ti–Ti pairs at 3.21 Å and all at 11.82 Å", "energy_meV_per_magnetic_atom": -106}, {"order": "spins opposed in half of the Ti–Ti pairs at 3.21 Å and all at 11.82 Å (1.0 μB on Ti)", "energy_meV_per_magnetic_atom": -30}, {"order": "parallel spins (0.6 μB on Ti)", "energy_meV_per_magnetic_atom": 0}]}, "ground_state": {"method": "r²SCAN", "program": "dft", "energy_above_hull_meV_per_atom": 52}, "notes_on_the_results": {"notes": ["By their coarse meshes of k-points, the list's energies can be several meV off.", "Spins are opposed in all of the Ti–Ti pairs at 3.21 Å and in none at 4.54 Å. The spins form alternating (110) layers, 2.3 Å apart.", "This is the lowest state found from 15 collinear starts. The list's distances and energies, per Ti, are from rougher runs with fewer k-points, on one structure close to the final one. With the two compared states relaxed and with the full k-points, this state lies 111 meV per Ti below parallel spins. The list leaves out further states, from +1.4 up."]}}